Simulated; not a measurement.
{"formula": "MgBrCl", "space_group": "C2/m", "property": "band gap", "method": {"name": "HSE06, without phonons or spin–orbit coupling, but for the values that name the coupling", "program": "dft"}, "notes": ["The change that spin–orbit coupling makes to the gap is from HSE06 made self-consistent with it.", "Coordinates of k are in the reciprocal axes of the conventional cell."], "values": {"band_gap_eV": 6.03, "gap_type": "indirect, but nearly direct", "valence_top_at": "zone-boundary point k = (1, 0, 0)", "conduction_bottom_at": "Γ", "least_direct_gap_eV": 6.05, "least_direct_gap_at": "Γ", "band_gap_with_spin_orbit_eV": 5.88, "gap_type_with_spin_orbit": "direct", "valence_top_with_spin_orbit_at": "Γ", "least_direct_gap_with_spin_orbit_eV": 5.88}, "structure": {"cell": {"a": 13.596, "b": 3.734, "c": 6.438, "beta": 116.37}, "sites": [["Mg", "4i", 0.2502, 0, 0.2443], ["Br", "4i", 0.3756, 0, 0.6997], ["Cl", "4i", 0.1403, 0, 0.8123]], "relaxed_in": "r²SCAN+rVV10", "starting_structure": "a calculated one from the Alexandria database"}, "ground_state": {"method": "r²SCAN+rVV10", "program": "dft", "energy_above_hull_meV_per_atom": 4, "band_gap_eV": 5.55, "magnetic_order": "none"}, "notes_on_the_results": {"on_the_method": {"known_error": "In our tests on 19 halides to which it gave over 6 eV, HSE06 was 2 eV narrower than the measured gap on average."}}, "run_times": {"this_property": ["HSE06 single point with band energies (6 atoms, 45 k-points, bands at 5 k-points): 17 s on 16 vCPUs (Intel Xeon).", "r²SCAN+SOC single point with band energies (6 atoms, 48 k-points, with a search for the band edges over many further k-points): 8 s on 16 vCPUs (Intel Xeon).", "HSE06+SOC single point with band energies (6 atoms, 45 k-points, bands at 1 k-point): 38 s on 16 vCPUs (Intel Xeon).", "r²SCAN single point, 2 runs (6 atoms): 6 s (60 k-points) and 11 s (288 k-points) on 4 vCPUs (Intel Xeon).", "r²SCAN single point with band energies, 4 runs (6 atoms, 60 k-points): from 7 s (bands at 10 k-points) to 14 s (bands at 112 k-points) on 4 vCPUs (Intel Xeon), summing to 36 s.", "Together these used 20 vCPU-minutes."]}}